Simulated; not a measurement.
{"material": "amorphous Ga₂Zr₂O₇ on InGaAs₂", "family": "amorphous insulators on silicon, germanium and other cubic channels", "design": {"channel": "InGaAs2", "host": "Ga", "guest": "Zr", "share": 0.5, "nitrogen": 0}, "what": "one periodic stack of amorphous Ga₂Zr₂O₇ and InGaAs₂(001), with two interfaces", "formula": "Ga52In24Zr28As40O110", "method": "A stack is periodic, with two abrupt interfaces on InGaAs₂(001), and has no native oxide, interlayer, hydrogen or fixed charge. Both of the channel's faces end in Ga and In. The insulator has just enough extra anions to take the electrons of the faces' cut bonds. The channel is an unstrained, ordered cell of eight atoms, and not a random alloy. The insulator was melted and quenched between the faces by the learned potential PET-MAD, with every mass set to 25 u, under restraints that keep the channel whole, its back bonds free of anions, the anions apart and the film unpolarised. Then r²SCAN relaxed it for up to about eight steps at one k-point, with the channel's inner planes held, and lined up the two sides by the potentials at their atoms. The insulator's edges are medians over 6 cells of the glass alone, which PET-MAD quenched and r²SCAN relaxed. They are from PBE0 with 1/ε∞ of exact exchange, in one snapshot of PET-MAD's zero-point and 300 K vibrations. The channel's edges are HSE06's at r²SCAN's lattice, with the valence edge raised as spin–orbit coupling raises r²SCAN's. The code is our DFT code, but for the channel's lattice and spin–orbit shift and the glass's ε∞, which are VASP's.", "check_against_measurements": {"summary": "This method failed its check, against internal photoemission from one group on 12 channels and photoemission from seven groups on silicon. Between channels, a change in the insulator's conduction edge over the channel's valence edge was 0.68 eV off (root mean square), where 0.5 was allowed and predicting no change gives 0.70. A change of insulator was 0.69 eV off for electrons, against 0.64, and 0.87 for holes, against 0.92. Without silica, both were about twice as far off as predicting no change. Against internal photoemission, the conduction edges of insulators other than silica lay 0.5 eV too low on silicon, on average, and 0.5 eV too high on germanium. Barriers for holes were 0.7 eV too high on average, and Al₂O₃'s and HfO₂'s on silicon 0.9 to 2.3 eV too high. Nine of the alloy channels weren't compared, SiGe among them. The channel's gap, which the barrier for electrons subtracts, is unchecked, as are the density, the permittivity and the bonds.", "properties": {}}, "caveats": ["The potential feels no long-range field, and it sets where the ions near the interface end up, and so the interface's dipole. Melting eight pairs again in r²SCAN moved their mean barriers by up to 0.7 eV, and the standard errors leave that out.", "A stack has a gap if r²SCAN gives it over 0.3 eV at its one k-point. The others are averaged in, and the mean is unsound if they are the majority.", "By our own rule, a cell is partly crystallised if its cations' strongest Bragg peak is over half a perfect crystal's. Glassy ones have 0.15 to 0.4 of it, and some lie between.", "The hybrid's gaps of these glasses can miss those of real films by about 2 eV either way. Silica's is 9.9 eV against a measured 8.9 (Afanas'ev and Stesmans, 2000)."], "this_stack": {"electron_barrier_ev": 2.477, "hole_barrier_ev": 2.649, "r2scan_gap_at_one_k_point_ev": 1.529}, "mean_of_all_stacks": {"electron_barrier_ev": 2.18, "hole_barrier_ev": 2.948, "percent_with_a_gap": 100.0}, "partly_crystallised": false, "strongest_bragg_peak_of_the_cations": 0.197, "mean_atom_of_the_channel_faces": {"bonds_to_insulator_anions": 2.0, "bonds_to_insulator_cations": 0.125, "bonds_along_the_face": 0.0, "share_with_under_four_bonds": 0.125}, "largest_force_left_ev_angstrom": 0.055, "quench_ps": 14.1, "structure_from_learned_potential": {"lattice_angstrom": [[11.782, 0.0, 0.0], [0.0, 11.782, 0.0], [0.0, 0.0, 33.173]], "sites_fractional": [["Ga", 0.0098, 0.0217, 0.445], ["In", 0.2125, 0.2118, 0.4312], ["Ga", 0.0043, 0.498, 0.4375], ["In", 0.2305, 0.7255, 0.4489], ["Ga", 0.4878, 0.994, 0.451], ["In", 0.7842, 0.2748, 0.4441], ["Ga", 0.5076, 0.5161, 0.4453], ["In", 0.73, 0.7486, 0.4463], ["As", 0.1157, 0.3756, 0.3937], ["As", 0.3932, 0.125, 0.4012], ["As", 0.1142, 0.8721, 0.4036], ["As", 0.3793, 0.6258, 0.4013], ["As", 0.6162, 0.3758, 0.4047], ["As", 0.8858, 0.1291, 0.3981], ["As", 0.6075, 0.8817, 0.402], ["As", 0.8787, 0.6324, 0.4018], ["Ga", 0.9969, 0.2487, 0.3526], ["In", 0.2509, 0.995, 0.3574], ["Ga", 0.0003, 0.7531, 0.3569], ["In", 0.2542, 0.5034, 0.3537], ["Ga", 0.5018, 0.2529, 0.3564], ["In", 0.7476, 0.0002, 0.3563], ["Ga", 0.4993, 0.7518, 0.3566], ["In", 0.7483, 0.5014, 0.3566], ["As", 0.1151, 0.125, 0.3108], ["As", 0.385, 0.375, 0.3108], ["As", 0.1151, 0.625, 0.3108], ["As", 0.385, 0.875, 0.3108], ["As", 0.6151, 0.125, 0.3108], ["As", 0.885, 0.375, 0.3108], ["As", 0.6151, 0.625, 0.3108], ["As", 0.885, 0.875, 0.3108], ["Ga", 0.0, 0.0, 0.2664], ["In", 0.25, 0.25, 0.2664], ["Ga", 0.0, 0.5, 0.2664], ["In", 0.25, 0.75, 0.2664], ["Ga", 0.5, 0.0, 0.2664], ["In", 0.75, 0.25, 0.2664], ["Ga", 0.5, 0.5, 0.2664], ["In", 0.75, 0.75, 0.2664], ["As", 0.1151, 0.375, 0.222], ["As", 0.385, 0.125, 0.222], ["As", 0.1151, 0.875, 0.222], ["As", 0.385, 0.625, 0.222], ["As", 0.6151, 0.375, 0.222], ["As", 0.885, 0.125, 0.222], ["As", 0.6151, 0.875, 0.222], ["As", 0.885, 0.625, 0.222], ["Ga", 0.0, 0.25, 0.1776], ["In", 0.25, 0.0, 0.1776], ["Ga", 0.0, 0.75, 0.1776], ["In", 0.25, 0.5, 0.1776], ["Ga", 0.5, 0.25, 0.1776], ["In", 0.75, 0.0, 0.1776], ["Ga", 0.5, 0.75, 0.1776], ["In", 0.75, 0.5, 0.1776], ["As", 0.1151, 0.125, 0.1332], ["As", 0.385, 0.375, 0.1332], ["As", 0.1151, 0.625, 0.1332], ["As", 0.385, 0.875, 0.1332], ["As", 0.6151, 0.125, 0.1332], ["As", 0.885, 0.375, 0.1332], ["As", 0.6151, 0.625, 0.1332], ["As", 0.885, 0.875, 0.1332], ["Ga", 0.0032, 0.0009, 0.0882], ["In", 0.2514, 0.25, 0.0876], ["Ga", 0.0029, 0.4995, 0.0893], ["In", 0.256, 0.7469, 0.0895], ["Ga", 0.5092, 0.9937, 0.0885], ["In", 0.7586, 0.24, 0.0885], ["Ga", 0.5016, 0.4992, 0.0884], ["In", 0.7435, 0.7549, 0.0873], ["As", 0.1233, 0.3847, 0.0435], ["As", 0.3789, 0.1085, 0.0449], ["As", 0.1243, 0.8754, 0.047], ["As", 0.3952, 0.6304, 0.0428], ["As", 0.6211, 0.3698, 0.0447], ["As", 0.8976, 0.1262, 0.0399], ["As", 0.6131, 0.8745, 0.0399], ["As", 0.885, 0.6226, 0.0457], ["Ga", 0.0189, 0.2593, 0.9968], ["In", 0.2662, 0.9668, 0.9945], ["Ga", 0.0074, 0.7498, 0.0044], ["In", 0.2322, 0.5416, 0.001], ["Ga", 0.5256, 0.2122, 0.0112], ["In", 0.7771, 0.9773, 0.9984], ["Ga", 0.4852, 0.7333, 0.9844], ["In", 0.7941, 0.4566, 0.0051], ["O", 0.6641, 0.5385, 0.6437], ["O", 0.4914, 0.5951, 0.9518], ["O", 0.621, 0.9868, 0.576], ["O", 0.1136, 0.5856, 0.4641], ["Ga", 0.205, 0.9165, 0.8205], ["Ga", 0.7055, 0.1529, 0.6788], ["O", 0.8479, 0.9888, 0.7412], ["Zr", 0.1795, 0.1085, 0.9157], ["Ga", 0.5274, 0.6139, 0.6153], ["O", 0.17, 0.3566, 0.646], ["O", 0.63, 0.6059, 0.5678], ["O", 0.6042, 0.1891, 0.8784], ["O", 0.6076, 0.1548, 0.9718], ["O", 0.2526, 0.9646, 0.8709], ["Zr", 0.8942, 0.4285, 0.9127], ["Ga", 0.6172, 0.0964, 0.9216], ["Zr", 0.2602, 0.6824, 0.5835], ["O", 0.7953, 0.5452, 0.8677], ["O", 0.9318, 0.8612, 0.8897], ["O", 0.6854, 0.2722, 0.6429], ["Zr", 0.9058, 0.6959, 0.8754], ["Ga", 0.9342, 0.0425, 0.6983], ["Ga", 0.9997, 0.9258, 0.9341], ["Zr", 0.4011, 0.435, 0.5527], ["Ga", 0.4086, 0.7249, 0.833], ["Zr", 0.5879, 0.8652, 0.6734], ["Ga", 0.4849, 0.8985, 0.5836], ["Ga", 0.9848, 0.6481, 0.6056], ["Ga", 0.3221, 0.8302, 0.6616], ["O", 0.2481, 0.5248, 0.9377], ["Zr", 0.664, 0.5365, 0.8274], ["Ga", 0.7247, 0.2538, 0.8526], ["O", 0.7114, 0.7597, 0.5096], ["O", 0.0626, 0.2656, 0.8047], ["O", 0.4056, 0.3672, 0.8867], ["Ga", 0.1791, 0.6443, 0.8363], ["O", 0.8919, 0.9042, 0.5682], ["Ga", 0.7693, 0.0822, 0.7778], ["O", 0.9196, 0.8632, 0.9772], ["O", 0.5114, 0.2447, 0.5437], ["O", 0.3268, 0.8362, 0.585], ["O", 0.8428, 0.6534, 0.5853], ["O", 0.0366, 0.5068, 0.6199], ["Zr", 0.7811, 0.981, 0.6], ["O", 0.0925, 0.695, 0.5711], ["O", 0.0587, 0.4382, 0.8897], ["Zr", 0.5486, 0.6748, 0.5212], ["O", 0.2461, 0.5065, 0.5694], ["Zr", 0.0072, 0.4606, 0.6791], ["Zr", 0.451, 0.2745, 0.8373], ["O", 0.4284, 0.9386, 0.6456], ["Ga", 0.0858, 0.6292, 0.5174], ["Zr", 0.5895, 0.7589, 0.7649], ["O", 0.5969, 0.0468, 0.669], ["O", 0.5385, 0.6457, 0.8127], ["Zr", 0.4661, 0.0126, 0.7795], ["O", 0.835, 0.9872, 0.8205], ["O", 0.117, 0.6115, 0.7113], ["O", 0.6273, 0.7625, 0.9591], ["Zr", 0.0872, 0.7696, 0.6901], ["O", 0.9874, 0.2895, 0.5735], ["O", 0.5898, 0.6406, 0.4615], ["O", 0.7509, 0.8825, 0.6499], ["Zr", 0.2314, 0.0515, 0.723], ["Ga", 0.2667, 0.2696, 0.6736], ["O", 0.4513, 0.2077, 0.6287], ["O", 0.9398, 0.5996, 0.9265], ["Zr", 0.3952, 0.5268, 0.902], ["Ga", 0.1657, 0.521, 0.752], ["O", 0.4201, 0.1177, 0.8262], ["O", 0.9466, 0.7137, 0.8191], ["O", 0.2383, 0.2423, 0.7336], ["Ga", 0.83, 0.68, 0.5297], ["O", 0.8439, 0.1002, 0.6544], ["O", 0.2687, 0.9952, 0.7782], ["O", 0.2885, 0.2951, 0.5667], ["O", 0.9142, 0.9598, 0.4808], ["O", 0.0116, 0.0595, 0.8986], ["O", 0.2134, 0.7261, 0.6429], ["O", 0.7964, 0.3977, 0.5824], ["O", 0.2122, 0.8936, 0.698], ["Zr", 0.5333, 0.3648, 0.6524], ["Ga", 0.7428, 0.5351, 0.5951], ["O", 0.7102, 0.7346, 0.7025], ["Zr", 0.3763, 0.9092, 0.9093], ["O", 0.5437, 0.9592, 0.906], ["O", 0.3786, 0.8399, 0.968], ["O", 0.4453, 0.5344, 0.6566], ["Ga", 0.0848, 0.2544, 0.7514], ["O", 0.1152, 0.1844, 0.9643], ["Ga", 0.6692, 0.8662, 0.9182], ["O", 0.6183, 0.0655, 0.786], ["O", 0.5609, 0.8982, 0.732], ["O", 0.778, 0.228, 0.8018], ["O", 0.564, 0.5406, 0.8799], ["O", 0.1143, 0.1184, 0.4658], ["O", 0.2547, 0.7657, 0.8137], ["O", 0.0756, 0.3997, 0.7321], ["Zr", 0.6515, 0.6121, 0.9235], ["O", 0.8656, 0.526, 0.6995], ["O", 0.495, 0.2976, 0.7727], ["O", 0.9344, 0.3187, 0.6624], ["O", 0.4031, 0.3256, 0.6931], ["O", 0.9648, 0.7338, 0.5093], ["O", 0.7306, 0.7461, 0.8908], ["O", 0.3061, 0.3443, 0.8076], ["O", 0.9193, 0.3617, 0.9717], ["Ga", 0.9837, 0.8923, 0.5232], ["O", 0.0502, 0.9284, 0.8132], ["O", 0.7586, 0.2596, 0.5062], ["O", 0.6212, 0.3674, 0.8293], ["O", 0.7203, 0.4867, 0.7706], ["O", 0.5512, 0.6114, 0.7337], ["Ga", 0.3588, 0.3451, 0.7506], ["O", 0.3575, 0.9266, 0.4701], ["O", 0.4193, 0.7578, 0.8873], ["O", 0.0412, 0.4803, 0.5364], ["O", 0.5109, 0.4226, 0.5957], ["O", 0.0968, 0.6807, 0.8807], ["O", 0.7381, 0.1952, 0.7295], ["Zr", 0.6625, 0.322, 0.7631], ["Zr", 0.8916, 0.3906, 0.5258], ["Zr", 0.8939, 0.8406, 0.7837], ["O", 0.6218, 0.3954, 0.707], ["O", 0.7812, 0.1399, 0.5761], ["O", 0.3303, 0.0592, 0.9416], ["Ga", 0.8513, 0.8006, 0.6833], ["O", 0.2698, 0.116, 0.6648], ["O", 0.1077, 0.6551, 0.9772], ["Ga", 0.4146, 0.5959, 0.7062], ["Ga", 0.3975, 0.1802, 0.5759], ["O", 0.422, 0.6172, 0.5699], ["Zr", 0.2952, 0.9083, 0.526], ["O", 0.8337, 0.2976, 0.8859], ["O", 0.4807, 0.8232, 0.5319], ["Zr", 0.703, 0.5511, 0.7065], ["O", 0.9797, 0.9115, 0.6739], ["O", 0.0557, 0.1206, 0.7227], ["O", 0.9587, 0.7049, 0.6554], ["O", 0.9241, 0.3827, 0.4642], ["O", 0.4589, 0.5012, 0.4997], ["O", 0.3855, 0.0322, 0.5602], ["Zr", 0.6433, 0.1465, 0.5318], ["O", 0.5429, 0.7722, 0.6214], ["O", 0.1336, 0.9306, 0.528], ["O", 0.3216, 0.5838, 0.8517], ["O", 0.4145, 0.7499, 0.6954], ["O", 0.8131, 0.5311, 0.5156], ["Zr", 0.8512, 0.262, 0.6149], ["O", 0.7423, 0.4883, 0.9469], ["O", 0.1333, 0.5229, 0.8056], ["O", 0.4063, 0.0711, 0.7229], ["O", 0.3209, 0.5028, 0.7396], ["Zr", 0.1559, 0.3537, 0.8411], ["Ga", 0.9579, 0.9872, 0.8537], ["Zr", 0.1299, 0.3847, 0.5859], ["O", 0.2406, 0.7208, 0.5144], ["O", 0.5885, 0.0643, 0.4849], ["Ga", 0.4363, 0.0879, 0.6663], ["O", 0.7436, 0.9962, 0.9355], ["O", 0.4714, 0.8492, 0.8022], ["O", 0.1491, 0.9358, 0.9461], ["Ga", 0.1021, 0.5811, 0.9237], ["O", 0.7404, 0.7661, 0.7885], ["O", 0.9491, 0.7756, 0.7313], ["O", 0.2051, 0.2302, 0.8763]]}, "structure_after_r2scan": {"lattice_angstrom": [[11.782, 0.0, 0.0], [0.0, 11.782, 0.0], [0.0, 0.0, 33.173]], "sites_fractional": [["Ga", 0.0088, 0.0137, 0.4452], ["In", 0.212, 0.2085, 0.4333], ["Ga", 0.9955, 0.4871, 0.4354], ["In", 0.2232, 0.716, 0.4504], ["Ga", 0.4847, 0.9905, 0.4496], ["In", 0.777, 0.2655, 0.4424], ["Ga", 0.5023, 0.5099, 0.4443], ["In", 0.7268, 0.7431, 0.4474], ["As", 0.1152, 0.3694, 0.3936], ["As", 0.3912, 0.1255, 0.401], ["As", 0.1138, 0.8661, 0.404], ["As", 0.3752, 0.6242, 0.4015], ["As", 0.6126, 0.3711, 0.4037], ["As", 0.8856, 0.1231, 0.3977], ["As", 0.6053, 0.8758, 0.4021], ["As", 0.8757, 0.6303, 0.4017], ["Ga", 0.9944, 0.2452, 0.3526], ["In", 0.249, 0.9928, 0.358], ["Ga", 0.9988, 0.7508, 0.3568], ["In", 0.2517, 0.5011, 0.354], ["Ga", 0.4997, 0.2511, 0.3556], ["In", 0.7448, 0.9964, 0.3566], ["Ga", 0.4972, 0.749, 0.3566], ["In", 0.7459, 0.4992, 0.3568], ["As", 0.1151, 0.125, 0.3108], ["As", 0.385, 0.375, 0.3108], ["As", 0.1151, 0.625, 0.3108], ["As", 0.385, 0.875, 0.3108], ["As", 0.6151, 0.125, 0.3108], ["As", 0.885, 0.375, 0.3108], ["As", 0.6151, 0.625, 0.3108], ["As", 0.885, 0.875, 0.3108], ["Ga", 0.0, 0.0, 0.2664], ["In", 0.25, 0.25, 0.2664], ["Ga", 0.0, 0.5, 0.2664], ["In", 0.25, 0.75, 0.2664], ["Ga", 0.5, 0.0, 0.2664], ["In", 0.75, 0.25, 0.2664], ["Ga", 0.5, 0.5, 0.2664], ["In", 0.75, 0.75, 0.2664], ["As", 0.1151, 0.375, 0.222], ["As", 0.385, 0.125, 0.222], ["As", 0.1151, 0.875, 0.222], ["As", 0.385, 0.625, 0.222], ["As", 0.6151, 0.375, 0.222], ["As", 0.885, 0.125, 0.222], ["As", 0.6151, 0.875, 0.222], ["As", 0.885, 0.625, 0.222], ["Ga", 0.0, 0.25, 0.1776], ["In", 0.25, 0.0, 0.1776], ["Ga", 0.0, 0.75, 0.1776], ["In", 0.25, 0.5, 0.1776], ["Ga", 0.5, 0.25, 0.1776], ["In", 0.75, 0.0, 0.1776], ["Ga", 0.5, 0.75, 0.1776], ["In", 0.75, 0.5, 0.1776], ["As", 0.1151, 0.125, 0.1332], ["As", 0.385, 0.375, 0.1332], ["As", 0.1151, 0.625, 0.1332], ["As", 0.385, 0.875, 0.1332], ["As", 0.6151, 0.125, 0.1332], ["As", 0.885, 0.375, 0.1332], ["As", 0.6151, 0.625, 0.1332], ["As", 0.885, 0.875, 0.1332], ["Ga", 1.0, 0.004, 0.0885], ["In", 0.2515, 0.2495, 0.0872], ["Ga", 0.0014, 0.5004, 0.0893], ["In", 0.2542, 0.7485, 0.0895], ["Ga", 0.5066, 0.9954, 0.088], ["In", 0.7566, 0.242, 0.0878], ["Ga", 0.5025, 0.498, 0.0882], ["In", 0.7418, 0.7564, 0.0872], ["As", 0.1189, 0.3823, 0.0428], ["As", 0.3746, 0.1071, 0.0431], ["As", 0.1226, 0.8809, 0.0478], ["As", 0.3919, 0.629, 0.0427], ["As", 0.6209, 0.3718, 0.0426], ["As", 0.8954, 0.1265, 0.0389], ["As", 0.6076, 0.8728, 0.0398], ["As", 0.8836, 0.6236, 0.0456], ["Ga", 0.0165, 0.2575, 0.9947], ["In", 0.2592, 0.9644, 0.9917], ["Ga", 0.0019, 0.759, 0.0069], ["In", 0.2262, 0.5404, 0.0014], ["Ga", 0.5256, 0.2102, 0.0113], ["In", 0.7672, 0.9807, 0.9986], ["Ga", 0.4708, 0.7268, 0.9823], ["In", 0.798, 0.4574, 0.0034], ["O", 0.6553, 0.5269, 0.6429], ["O", 0.4775, 0.5869, 0.951], ["O", 0.6175, 0.9796, 0.5744], ["O", 0.1036, 0.579, 0.464], ["Ga", 0.1981, 0.9037, 0.8175], ["Ga", 0.7011, 0.1416, 0.6787], ["O", 0.8443, 0.9791, 0.7394], ["Zr", 0.1707, 0.1029, 0.9127], ["Ga", 0.5198, 0.6045, 0.6141], ["O", 0.1647, 0.3433, 0.643], ["O", 0.6249, 0.5936, 0.5653], ["O", 0.5842, 0.1774, 0.879], ["O", 0.6068, 0.1416, 0.9736], ["O", 0.2451, 0.9516, 0.868], ["Zr", 0.8894, 0.4162, 0.9091], ["Ga", 0.6087, 0.0878, 0.9222], ["Zr", 0.2496, 0.6675, 0.5751], ["O", 0.7895, 0.5362, 0.8659], ["O", 0.9256, 0.8511, 0.8889], ["O", 0.6812, 0.2612, 0.643], ["Zr", 0.899, 0.685, 0.8741], ["Ga", 0.9292, 0.0259, 0.6956], ["Ga", 0.9865, 0.9247, 0.9332], ["Zr", 0.3969, 0.4207, 0.5509], ["Ga", 0.3993, 0.714, 0.8318], ["Zr", 0.5787, 0.8515, 0.6712], ["Ga", 0.4823, 0.8905, 0.5833], ["Ga", 0.9817, 0.6375, 0.6039], ["Ga", 0.3086, 0.8201, 0.6479], ["O", 0.2334, 0.5237, 0.9373], ["Zr", 0.6525, 0.5231, 0.8281], ["Ga", 0.7031, 0.2432, 0.8533], ["O", 0.6972, 0.7537, 0.5102], ["O", 0.0476, 0.2456, 0.798], ["O", 0.3917, 0.3589, 0.8855], ["Ga", 0.171, 0.6297, 0.8339], ["O", 0.8873, 0.8901, 0.5672], ["Ga", 0.7622, 0.0711, 0.7766], ["O", 0.9109, 0.864, 0.9776], ["O", 0.5031, 0.2325, 0.541], ["O", 0.3198, 0.8225, 0.588], ["O", 0.8361, 0.6392, 0.5855], ["O", 0.029, 0.494, 0.6171], ["Zr", 0.7775, 0.9695, 0.5992], ["O", 0.0791, 0.6755, 0.5636], ["O", 0.0345, 0.4057, 0.8786], ["Zr", 0.5369, 0.6665, 0.5206], ["O", 0.2383, 0.4921, 0.5658], ["Zr", 0.9966, 0.4581, 0.6774], ["Zr", 0.4297, 0.2627, 0.8355], ["O", 0.4296, 0.9306, 0.6413], ["Ga", 0.0462, 0.6033, 0.5147], ["Zr", 0.5818, 0.7491, 0.7653], ["O", 0.5939, 0.0342, 0.6696], ["O", 0.5308, 0.6341, 0.8116], ["Zr", 0.4562, 0.0001, 0.7768], ["O", 0.8294, 0.9766, 0.8183], ["O", 0.1108, 0.6014, 0.7086], ["O", 0.6135, 0.7562, 0.9583], ["Zr", 0.0837, 0.7586, 0.6852], ["O", 0.9783, 0.2761, 0.5728], ["O", 0.5855, 0.6332, 0.4612], ["O", 0.7444, 0.871, 0.6487], ["Zr", 0.2264, 0.0361, 0.7178], ["Ga", 0.261, 0.2573, 0.6709], ["O", 0.4527, 0.196, 0.6265], ["O", 0.9436, 0.5865, 0.9246], ["Zr", 0.3837, 0.5168, 0.901], ["Ga", 0.1603, 0.5094, 0.749], ["O", 0.4111, 0.104, 0.8231], ["O", 0.9406, 0.7041, 0.8183], ["O", 0.2313, 0.2287, 0.7296], ["Ga", 0.8093, 0.6687, 0.5314], ["O", 0.8385, 0.089, 0.6531], ["O", 0.259, 0.9761, 0.7732], ["O", 0.2831, 0.2822, 0.565], ["O", 0.9103, 0.9473, 0.4789], ["O", 0.0019, 0.0538, 0.8959], ["O", 0.1854, 0.7119, 0.6348], ["O", 0.7867, 0.3843, 0.5814], ["O", 0.208, 0.8842, 0.6886], ["Zr", 0.5281, 0.3537, 0.6506], ["Ga", 0.7339, 0.5217, 0.5949], ["O", 0.7045, 0.7225, 0.701], ["Zr", 0.3706, 0.9022, 0.9063], ["O", 0.5382, 0.9502, 0.9056], ["O", 0.3654, 0.8334, 0.965], ["O", 0.4392, 0.519, 0.6538], ["Ga", 0.077, 0.2409, 0.7451], ["O", 0.1107, 0.1873, 0.96], ["Ga", 0.6638, 0.858, 0.9182], ["O", 0.613, 0.0366, 0.7807], ["O", 0.5357, 0.8737, 0.7285], ["O", 0.7566, 0.2145, 0.8027], ["O", 0.5536, 0.5306, 0.8802], ["O", 0.1107, 0.113, 0.4661], ["O", 0.2457, 0.7521, 0.8111], ["O", 0.0708, 0.3892, 0.7282], ["Zr", 0.6394, 0.6053, 0.924], ["O", 0.8536, 0.5128, 0.6998], ["O", 0.4844, 0.2793, 0.7705], ["O", 0.9294, 0.3116, 0.6616], ["O", 0.3973, 0.313, 0.6904], ["O", 0.9405, 0.7205, 0.5061], ["O", 0.7241, 0.7355, 0.8917], ["O", 0.2952, 0.3336, 0.8033], ["O", 0.9173, 0.3591, 0.9695], ["Ga", 0.9763, 0.8764, 0.5216], ["O", 0.0432, 0.9172, 0.8112], ["O", 0.7523, 0.2474, 0.5045], ["O", 0.6027, 0.3564, 0.8283], ["O", 0.7034, 0.4789, 0.7701], ["O", 0.5361, 0.6108, 0.7304], ["Ga", 0.3516, 0.3331, 0.7473], ["O", 0.353, 0.9296, 0.4696], ["O", 0.4126, 0.7488, 0.8859], ["O", 0.0314, 0.4562, 0.5333], ["O", 0.5078, 0.4082, 0.5932], ["O", 0.0917, 0.6733, 0.8782], ["O", 0.7315, 0.1865, 0.7294], ["Zr", 0.65, 0.3116, 0.7623], ["Zr", 0.8777, 0.3741, 0.525], ["Zr", 0.89, 0.8304, 0.7813], ["O", 0.611, 0.3855, 0.7064], ["O", 0.7787, 0.1283, 0.5751], ["O", 0.3223, 0.0523, 0.938], ["Ga", 0.8442, 0.7855, 0.6817], ["O", 0.268, 0.1048, 0.6604], ["O", 0.108, 0.6689, 0.9794], ["Ga", 0.4024, 0.5888, 0.7016], ["Ga", 0.3924, 0.1694, 0.575], ["O", 0.4157, 0.6036, 0.5687], ["Zr", 0.2936, 0.9011, 0.5247], ["O", 0.8067, 0.2888, 0.8882], ["O", 0.4722, 0.8175, 0.5318], ["Zr", 0.6918, 0.5412, 0.7067], ["O", 0.9716, 0.8963, 0.6695], ["O", 0.0531, 0.1048, 0.717], ["O", 0.9488, 0.6841, 0.6546], ["O", 0.9135, 0.3743, 0.4622], ["O", 0.4519, 0.4914, 0.4981], ["O", 0.3787, 0.0212, 0.5601], ["Zr", 0.6376, 0.1345, 0.5317], ["O", 0.5455, 0.7615, 0.6175], ["O", 0.1281, 0.9097, 0.5251], ["O", 0.3146, 0.5742, 0.8501], ["O", 0.3973, 0.7344, 0.6818], ["O", 0.8078, 0.5202, 0.5145], ["Zr", 0.8461, 0.2506, 0.6149], ["O", 0.7382, 0.4894, 0.9465], ["O", 0.1266, 0.5092, 0.8026], ["O", 0.3996, 0.0608, 0.7201], ["O", 0.3141, 0.4917, 0.7359], ["Zr", 0.1367, 0.3348, 0.8355], ["Ga", 0.9512, 0.9754, 0.8518], ["Zr", 0.123, 0.3697, 0.5842], ["O", 0.2605, 0.7192, 0.5139], ["O", 0.5874, 0.0565, 0.4835], ["Ga", 0.4345, 0.0768, 0.664], ["O", 0.7378, 0.989, 0.9348], ["O", 0.4625, 0.8381, 0.8017], ["O", 0.1359, 0.937, 0.9453], ["Ga", 0.1002, 0.6053, 0.9277], ["O", 0.7358, 0.7602, 0.7862], ["O", 0.9462, 0.7668, 0.7291], ["O", 0.2039, 0.2142, 0.8694]]}, "definitions": "The barrier for holes is the channel's valence edge less the insulator's, and that for electrons is the insulator's conduction edge less the channel's. By our own rule, the glass's valence edge passes over one filled level for every 20 anions, which in oxides usually puts it 0.2 to 0.7 eV under the highest, and with nitrogen can put it further. Its conduction edge passes over up to as many empty levels that are spread over fewer than ten atoms.", "run_times": ["r²SCAN and HSE06 on the channel's crystal in our DFT code (8 atoms): 279 s on 16 vCPUs (AMD EPYC).", "melt, quench and vibrations of the glass with PET-MAD, 6 runs (110 atoms): 1,661 to 1,994 s each on 4 vCPUs (AMD EPYC).", "r²SCAN relaxation of the glass in our DFT code, 6 runs (110 atoms): 145 to 671 s each on 16 vCPUs (AMD EPYC, Intel Xeon).", "levels of the glass in our DFT code, once with HSE06 and twice with dielectric-dependent PBE0, 6 runs (110 atoms): 253 to 833 s each on 16 vCPUs (AMD EPYC, Intel Xeon).", "melt and quench of the insulator on the channel with PET-MAD, 10 runs (254 atoms): 651 to 1,298 s each on 16 vCPUs (AMD EPYC, Intel Xeon).", "r²SCAN relaxation of the stack in our DFT code, 10 runs (254 atoms): 235 to 556 s each on 16 vCPUs (AMD EPYC, Intel Xeon)."]}